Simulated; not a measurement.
{"fragment": "Al(C2H5)(acac)", "formula": "AlC7H12O2", "abbreviations": {"acac": "acetylacetonate, C5H7O2"}, "face": "θ-CuAl₂(101)", "about": "Part of a network of reactions for the thermal atomic layer deposition of CuAl2 on itself. The slab was cut from the crystal at rev-vdW-DF2's lattice (a = 6.044, c = 4.870 Å), and is 6.3 Å thick, with its lowest 42% of atoms held and Al and Cu outermost. In rev-vdW-DF2 its surface energy is 20% above that of the lowest face that was tried, (001), at chemical potentials midway between those of the film's equilibria with its two neighbouring solids. In rev-vdW-DF2's tests of this slab with Cl, CO and an adatom, a finer k-mesh than the energies' moved an energy of adsorption by up to 0.03 eV (2.5%), a wider cell (where the site was the same) by 0.01 eV (1.1%), and more held layers by 0.11 eV (10.4%), where the percentages are of those energies' mean size. By rev-vdW-DF2's static energies this ending would take up more Al even at the film's Al-poor limit, so a lone fragment here binds to a face that would probably be partly covered. The film is taken to be this form of the crystal, though it may grow in another, or be amorphous.", "method": "Plane-wave PAW DFT. rev-vdW-DF2 made the structures and vibrations, from starts that learned potentials proposed, and r²SCAN+rVV10, optB88-vdW and RPBE are single points on those structures. optB88-vdW is close kin to rev-vdW-DF2, so their agreement shows little, and RPBE has no dispersion, so it binds large fragments too weakly. A star marks what is adsorbed. Each fragment is alone in its cell on a clean face, where a film that grows is crowded and rough. Energies are electronic, with no zero-point energy unless they say so. The slab is Al64Cu32, with its lowest 40 atoms held, in a cell of 1.88 nm² by 25 Å, with a dipole correction. Its k-mesh is 2×2 shifted for structures and 2×2 shifted for energies, which are extrapolated from a Gaussian smearing of 0.2 eV. Each energy had a search for lower electronic states. rev-vdW-DF2's also tested for a magnet, and the other methods have spin only where it found one. Free molecules and solids were relaxed in rev-vdW-DF2 too, in cells and meshes of their own, and each method has one cutoff for them and the slab. Atoms count as bonded within 1.22 times the sum of their covalent radii plus 0.1 Å, and hollows of different stacking aren't told apart. Wavenumbers are with the slab held still, so by the reduced mass the stretch of a bond to one of its atoms is too low, by up to about half where that atom is much the lighter.", "search": "The learned potential PET-MAD relaxed 112 starts, which were made by docking it at random sites. It then tried 96 changes to the lowest. Another learned potential relaxed 144 more starts. DFT relaxed 4 of the proposed structures.", "known_errors": ["Against 9 binding energies of H, O and small molecules on Ru, Rh and Ir, derived from measurements, the mean absolute error was 0.33 eV (29% of the mean size) in rev-vdW-DF2, 0.49 (43%) in r²SCAN+rVV10, 0.33 (29%) in optB88-vdW and 0.29 (25%) in RPBE. In rev-vdW-DF2, all of them were too strong. RPBE's error is mostly that of NH₃ and two alkanes, which it binds too weakly or not at all. In rev-vdW-DF2, 7 differences between them of over 0.2 eV (0.61 on average) were 25% off, and 100% had the right sign. So rev-vdW-DF2 missed our pass mark (0.2 eV and 25%, with differences under 50% off and 85% right in sign). Trends between faces are barely tested. No measured case had a halogen, a precursor or a large ligand, or was on Mo or a compound.", "In all 26 whole reactions that were checked against tabulated enthalpies (of metal halides, carbonyls and RuO₄), all four methods put the way from the gaseous precursor to the film too far uphill, by a mean 1.6 to 1.9 eV a molecule (47% to 57% of the mean size). Their spread doesn't show this error, and how it's shared among the steps is unknown.", "A random 75 early fragments were searched again, about three times as hard and from another seed. In rev-vdW-DF2 that found a state over 0.1 eV lower (3% of a mean formation energy) in 6 of them, by at most 0.8 eV. The larger ones among them had had about 50 to 65 starts on PET-MAD, where later ones have 112."], "first_starts_that_became_something_else_on_PET-MAD": {"Al(acac)* + C2H5*": 4, "AlO(CH3CCHC(CH3)O)(C2H5)*": 2, "Al(CH3C(CH)(O)C(CH3)O)(C2H5)*": 1}, "formation_energy_eV": {"reaction": "Al(solid) + 7 CH4(g) + 2 H2O(g) → Al(C2H5)(acac)* + 10 H2(g)", "rev-vdW-DF2": 3.52, "r²SCAN+rVV10": 4.15, "optB88-vdW": 3.02, "RPBE": 6.3, "range": "3.28 eV, 77% of their mean size (1.13 eV without RPBE)", "signs": "agree"}, "in_rev-vdW-DF2": {"bonded": "Al to 2 Al and 1 Cu; C to 1 Al; O to 1 Al (×2)", "bonds_to_the_slab_Å": {"Al1–Cu(s)": [2.41], "Al1–Al(s)": [2.96, 2.97], "C13–Al(s)": [2.11], "O14–Al(s)": [1.92], "O22–Al(s)": [1.92]}, "own_bonds_Å": {"Al1–C2": 1.96, "C2–C5": 1.54, "C9–C13": 1.52, "Al1–O14": 1.84, "C13–O14": 1.48, "C13–C15": 1.48, "C15–C17": 1.35, "C17–C18": 1.49, "Al1–O22": 1.87, "C17–O22": 1.41}, "bader_charge_e": -0.99, "bader_charges_e": {"Al1": 2.23, "C2": -0.67, "C5": 0.03, "C9": 0.03, "C13": -0.11, "O14": -1.43, "C15": -0.06, "C17": 0.4, "C18": 0.04, "O22": -1.46}, "work_function_eV": {"clean": 4.58, "with_it": 4.2}, "d_band_centre_of_the_bonded_atoms_when_clean_eV": -3.3, "largest_move_of_a_slab_atom_Å": 0.44, "poses_and_their_eV_above_it_on_the_structures_mesh": [["Al to 2 Al and 1 Cu; C to 1 Al; O to 1 Al (×2)", 0.0], ["Al to 2 Al and 1 Cu; O to 1 Al (×2); C to 1 Al", 0.02], ["Al to 1 Al and 1 Cu; C to 1 Cu; O to 1 Al; C to 1 Al", 0.25], ["Al to 3 Al; O to 1 Al (×2); C to 1 Cu", 0.31]], "structure_Å": "Al1 0.00 0.00 1.87; C2 0.77 -0.67 3.55; H3 0.50 -1.73 3.67; H4 0.27 -0.13 4.38; C5 2.29 -0.49 3.64; H6 2.70 -0.86 4.60; H7 2.81 -1.04 2.84; H8 2.59 0.57 3.55; C9 -3.82 -0.53 2.66; H10 -4.74 0.01 2.92; H11 -4.10 -1.45 2.12; H12 -3.31 -0.82 3.60; C13 -2.91 0.34 1.80; O14 -1.73 -0.46 1.42; C15 -2.56 1.61 2.48; H16 -3.41 2.06 3.01; C17 -1.42 2.32 2.53; C18 -1.23 3.62 3.24; H19 -2.17 3.97 3.68; H20 -0.47 3.53 4.03; H21 -0.87 4.39 2.53; O22 -0.25 1.85 1.91; Al(s) -1.53 -1.27 -0.32; Cu(s) 0.85 -0.03 -0.39; Al(s) 0.43 2.42 0.21; Al(s) -3.81 0.95 -0.01"}, "run_times": ["a search for a fragment's poses with the learned potential PET-MAD (118 atoms): 1,071 s on 16 vCPUs (AMD EPYC).", "relaxations with a learned potential, and not DFT (118 atoms): 37 s on one shared H100.", "rev-vdW-DF2 relaxation of a slab, 5 runs (96 to 118 atoms): 142 to 473 s each on 16 vCPUs (AMD EPYC, Intel Xeon).", "rev-vdW-DF2 single point on a slab, with a search for lower electronic states, 3 runs (96 to 118 atoms): 40 to 223 s each on 16 vCPUs (Intel Xeon).", "r²SCAN+rVV10 single point on a slab, with a search for lower electronic states, 2 runs (96 to 118 atoms): 133 to 136 s each on 16 vCPUs (AMD EPYC, Intel Xeon).", "optB88-vdW single point on a slab, with a search for lower electronic states, 2 runs (96 to 118 atoms): 31 to 77 s each on 16 vCPUs (AMD EPYC, Intel Xeon).", "RPBE single point on a slab, with a search for lower electronic states, 2 runs (96 to 118 atoms): 27 to 81 s each on 16 vCPUs (AMD EPYC, Intel Xeon).", "rev-vdW-DF2 force constants of an adsorbate by finite differences in the DFT code, 4 runs (118 atoms): 833 to 1,682 s each on 16 vCPUs (AMD EPYC, Intel Xeon)."]}